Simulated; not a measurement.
{"formula": "BaSr2O3", "space_group": "Immm", "property": "point defect", "of": {"defect": "Ba on Sr's site"}, "method": {"name": "r²SCAN supercell at one k-point, searched from several starting structures in PBEsol, corrected for its size, and set against HSE06's band edges", "program": "VASP 6.6.1, with our DFT code for the band edges and the permittivity, and pydefect 0.10.1 for the correction"}, "notes": ["Charges from +2 to −2 were calculated, in a supercell of 54 atoms whose images lie 11.2 Å apart. There, at one mean-value k-point, away from Γ, VASP relaxed 17 defect structures with PBEsol, and then, with r²SCAN, the best at each charge that the defect held. A relaxation stops, often at its first step in the second functional, once it is predicted to gain under 4 meV more in the first or 8 meV in the second, and that gain is counted. One that runs out of steps may have up to 50 meV left. The size correction (after Kumagai and Oba) uses a static permittivity of 24 to 33 by axis.", "O₂ is taken as no richer than at 1000 K and 1 bar, and all else is at 0 K.", "An electron that might trap itself beside it wasn't sought. Only the nearest neighbours are listed, so longer bonds may be left out. HSE06 often makes so wide a gap too narrow, by a few tenths of an eV or, in the widest, by over 2 eV, so levels may lie further from one edge or both than is given, and one just inside the true gap may be missed. The edges' error also passes into the formation energies of charged states, and of those with a shallow or localised carrier.", "The remaining notes are on the crystal's structure and ground state.", "The gap in r²SCAN is typically 20 to 30% too narrow, by our tests."], "caution": "Some of these results are doubtful; see the notes after them.", "structure": {"cell": {"a": 3.726, "b": 5.301, "c": 11.267}, "sites": [["Ba", "2a", 0, 0, 0], ["Sr", "4i", 0, 0, 0.3316], ["O", "2d", 0.5, 0, 0.5], ["O", "4j", 0.5, 0, 0.1783]], "relaxed_in": "r²SCAN", "starting_structure": "a calculated one from the Alexandria database"}, "values": {"host_band_gap_eV": 3.92, "stable_charges": [0], "transition_levels": [], "formation_energy_with_fermi_level_at_valence_band_top_eV": {"0": 0.28}, "formation_energy_with_fermi_level_in_mid_gap_eV": 0.28, "growth_for_these_energies": {"favours_the_defect": "most", "chemical_potentials_from_elements_at_0_K_eV": {"Ba": -4.42, "Sr": -4.85}, "in_equilibrium_with": ["the phases into which the crystal would decompose, in its place", "solid BaO from the Materials Project", "solid SrO from the Materials Project"]}}, "ground_state": {"method": "r²SCAN", "program": "our DFT code", "energy_above_hull_meV_per_atom": 25, "magnetic_order": "none"}, "notes_on_the_results": {"notes": ["Aligned by the mean electrostatic potential, HSE06's valence-band top lies 0.75 eV below r²SCAN's, and its conduction-band bottom 0.34 eV above r²SCAN's, whose gap is 2.84 eV with the supercell's settings. Unless it is said below, a deep level stays put while those edges move, so its depth changes by that edge's shift.", "At a charge of 0, it has 6 O at 2.64 to 2.76 Å, where Sr had 6 O at 2.54 to 2.66 Å. At a charge of +1 the defect has the localised hole. 67% of its orbital is on one O, with 11% on another O and 7% on one Ba, up to 5.2 Å away. The first O's 3 bonds to Sr, of 2.54 to 2.67 Å, lengthen by 0.11 Å, and its 3 bonds to Ba, of 2.64 to 2.76 Å, change by between −0.04 and +0.13 Å.", "These energies put the crystal 25 meV per atom above its competing phases of other formulas, which is within the functional's error, so it is taken as level with them, which narrows the chemical potentials' range or fixes them.", "The following capture's numbers are only for information, and aren't settled, since the energy of one of its two charges isn't. At a charge of +1 the defect can capture an electron from the conduction-band bottom, which frees 3.74 eV. The atoms then move, by 2.7 amu^½ Å in mass-weighted distance, and give 0.91 eV to phonons, so the emission peaks at 2.83 eV. Of that relaxation, 0.45 eV is the correction for the cell's size, mostly for the ions' polarisation beyond it. The motion and its forces are only those within the cell. By the forces that set off that motion, the phonons' mean energy is 36 meV, and so the Huang–Rhys factor is 25. That makes the band 0.43 eV wide at half its height in the cold, and 0.55 eV at 300 K. The two states' parabolas cross 2.2 eV up, which is the classical barrier to capture without light. Any error in HSE06's gap passes into these energies.", "A hole traps itself beside it by 0.18 eV, and in the perfect crystal by 0.24 eV, so the defect hardly binds it, and the energy and levels at a charge of +1 aren't counted.", "These numbers aren't settled, and are only for information. With the Fermi level at the valence-band top, the formation energy came out at 1.93 eV at a charge of +2 and 0.10 eV at +1. A localised carrier's energy is from an orbital of the distorted cell without it, and moves with its band edge from r²SCAN to HSE06. Counted from the valence-band top, the runs put the level (+1/0) at 0.18 eV.", "Another form of this crystal is 4 meV per atom lower, so this one may be unstable to a distortion that this supercell can't hold."], "on_the_method": {"known_error": "This sort of defect wasn't checked systematically, but donors' levels deeper than 0.1 eV were 0.4 eV from measured ones on average, and anion vacancies' 0.6 eV; formation energies were 0.5 eV off for Schottky and Frenkel pairs, nearly all in halides, and a like calculation of neutral oxygen vacancies was 0.8 eV off."}}, "run_times": {"this_property": ["Our DFT code, r²SCAN single point (6 atoms, 72 k-points): 7 s on 4 vCPUs (AMD EPYC).", "Our DFT code, HSE06 single point with band energies (6 atoms, 72 k-points, bands at 1 k-point): 9 s on 16 vCPUs (AMD EPYC).", "Our DFT code, r²SCAN single point with band energies (6 atoms, 243 k-points, bands at 4 k-points): 8 s on 4 vCPUs (AMD EPYC).", "Our DFT code, r²SCAN DFPT Γ-point phonons, permittivity and Born charges with their ground state (6 atoms, 135 k-points, further k-points of its own for the field's response): 19 s on 16 vCPUs (AMD EPYC).", "pydefect, finite-size charge corrections, 19 runs: 2 to 4 s each on 4 vCPUs, summing to 51 s.", "Its runs, timed or not, include those on the perfect crystal, and any on an element, but not those behind its hull of competing phases."]}}